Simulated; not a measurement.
{"step": "SiBrCl3* → SiCl3* + Br*", "face": "C54-TiSi₂(111)", "about": "Part of a network of reactions for the thermal atomic layer deposition of TiSi2 on itself. The slab was cut from the crystal at rev-vdW-DF2's lattice (a = 4.805, b = 8.267, c = 8.541 Å), and is 6.9 Å thick, with its lowest 42% of atoms held and Si outermost. In rev-vdW-DF2 it had the lowest surface energy of 26 endings of 9 low-index faces that aren't polar, each in its smallest cell, at chemical potentials midway between those of the film's equilibria with its two neighbouring solids. In rev-vdW-DF2's tests of this slab with Cl, CO and an adatom, a finer k-mesh than the energies' moved an energy of adsorption by up to 0.01 eV (1.1%), a wider cell (where the site was the same) by 0.006 eV (0.5%), and more held layers by 0.04 eV (3.5%), where the percentages are of those energies' mean size. The film is taken to be this form of the crystal, though it may grow in another, or be amorphous.", "method": "Plane-wave PAW DFT in our DFT code. rev-vdW-DF2 made the structures and vibrations, from starts that learned potentials proposed, and r²SCAN+rVV10, optB88-vdW and RPBE are single points on those structures. optB88-vdW is close kin to rev-vdW-DF2, so their agreement shows little, and RPBE has no dispersion, so it binds large fragments too weakly. A star marks what is adsorbed. Each fragment is alone in its cell on a clean face, where a film that grows is crowded and rough. Energies are electronic, with no zero-point energy unless they say so. The slab is Ti24Si48, with its lowest 30 atoms held, in a cell of 1.36 nm² by 25 Å, with a dipole correction. Its k-mesh is 2×2 shifted for structures and 3×3 for energies, which are extrapolated from a Gaussian smearing of 0.2 eV. Each energy had a search for lower electronic states. rev-vdW-DF2's also tested for a magnet, and the other methods have spin only where it found one. Wavenumbers are with the slab held still, so by the reduced mass the stretch of a bond to one of its atoms is too low, by up to about half where that atom is much the lighter. Reactants and products are each at their lowest found, and apart, from runs that aren't among those timed here. For a metal complex that any cycle doses, a whole silane, H2, O2, O3 and N2O, that is only among the forms in which it lands from the gas. Free molecules and solids were relaxed in rev-vdW-DF2 too, in cells and meshes of their own, and each method has one cutoff for them and the slab. Atoms count as bonded within 1.22 times the sum of their covalent radii plus 0.1 Å, and hollows of different stacking aren't told apart.", "search": "The learned potential PET-MAD began 18 scans and 40 guesses with the bonds half made, and refined the lowest, which it also tried at 24 other places. Another learned potential climbed from 32 copies of the lowest tops. DFT tried 3 of the lowest paths, and a lower one may exist. Moves between sites and conformers are taken to be faster than the step. One calculator jumped between all these structures, which is the likely cause of any warning on its trajectory's energy.", "known_errors": ["Against 15 barriers of small molecules on Ru, Rh, Ir and NiAl, derived from measurements (three are those of functionals that match molecular beams, one of them RPBE), the mean absolute error was 0.41 eV (46% of the mean size) in rev-vdW-DF2, 0.50 (55%) in r²SCAN+rVV10, 0.35 (39%) in optB88-vdW and 0.16 (18%) in RPBE. On average rev-vdW-DF2 put the 7 from the gas 0.56 eV (77%) too low, the 5 splittings on the surface 0.29 eV (31%) too low and the 3 recombinations 0.28 eV (22%) too high. In rev-vdW-DF2, 29 differences between them of over 0.2 eV (0.87 on average) were 58% off, and 86% had the right sign. So rev-vdW-DF2 missed our pass mark (0.2 eV and 25%, with differences under 50% off and 85% right in sign). RPBE met it. Trends between faces are barely tested. No measured case had a halogen, a precursor or a large ligand, or was on Mo or a silicide.", "A random 162 steps were searched again on PET-MAD alone, about three times as hard and from another seed. In rev-vdW-DF2 its top was over 0.1 eV lower (about 14% of a typical barrier) in 24, and that much higher in 11. Only 10 of the lower ones were converged saddles that lead to the products, and those were at most 0.5 eV lower.", "As a test of the program alone, VASP made r²SCAN+rVV10 single points on the same structures for 1099 steps of smaller fragments without spin. Its barriers differed from our DFT code's by a mean 0.004 eV (0.6% of their mean size), and by at most 0.03."], "outcome": "The top is a saddle that was converged on DFT's forces, with a negative curvature along its mode. DFT relaxations from its two sides gave the structures before and after it. Those could stop at 0.05 eV/Å, so either may be a shelf and no true minimum.", "top_above_the_reactants_eV": {"rev-vdW-DF2": 0.44, "r²SCAN+rVV10": 0.57, "optB88-vdW": 0.5, "RPBE": 0.71, "range": "0.27 eV, 49% of their mean size (0.13 eV without RPBE)"}, "top_above_the_free_molecule_eV": {"rev-vdW-DF2": 0.03, "r²SCAN+rVV10": 0.15, "optB88-vdW": -0.03, "RPBE": 0.94, "range": "0.97 eV, 337% of their mean size (0.18 eV without RPBE)", "signs": "too near zero to tell"}, "reaction_energy_eV": {"rev-vdW-DF2": -0.92, "r²SCAN+rVV10": -0.79, "optB88-vdW": -0.83, "RPBE": -0.43, "range": "0.49 eV, 66% of their mean size (0.13 eV without RPBE)", "signs": "agree"}, "rates": {"about": "By transition-state theory, at kT/h over the highest in free energy of the top and the two sides, with no tunnelling, diffusion or count of equivalent paths. Where two fragments meet, a constant is per site, and is to be multiplied by both coverages. The adsorbate's atoms vibrate harmonically on a rigid slab, with imaginary modes and those under 50 cm⁻¹ raised to that, which understates the entropy of what is loosely bound.", "°C": [200, 300, 400], "forward": {"rev-vdW-DF2_zero_point_change_to_the_top_eV": -0.03, "rev-vdW-DF2_prefactor_over_the_top_at_300_°C_per_s": "2.7e+12", "log10_rate_constant_per_s": {"rev-vdW-DF2": [8.0, 8.8, 9.4], "r²SCAN+rVV10": [6.6, 7.6, 8.4], "optB88-vdW": [7.4, 8.3, 8.9], "RPBE": [5.1, 6.4, 7.3], "range": [2.9, 2.4, 2.1], "range_without_RPBE": [1.4, 1.2, 1.0]}}, "backward": {"rev-vdW-DF2_zero_point_change_to_the_top_eV": 0.0, "rev-vdW-DF2_prefactor_over_the_top_at_300_°C_per_s": "2.0e+12", "log10_rate_constant_per_s": {"rev-vdW-DF2": [-2.2, 0.4, 2.1], "r²SCAN+rVV10": [-2.2, 0.3, 2.1], "optB88-vdW": [-1.9, 0.6, 2.4], "RPBE": [0.1, 2.2, 3.7], "range": [2.3, 1.9, 1.6], "range_without_RPBE": [0.3, 0.3, 0.3]}}, "from_the_gas": {"about": "Of an ideal gas that is trapped at every collision, and then either leaves or takes this step, on 15 sites a nm².", "collisions_per_site_and_s_at_10_Pa": [5500.0, 5000.0, 4600.0], "log10_chance_per_collision": {"rev-vdW-DF2": [-4.8, -4.5, -4.3], "r²SCAN+rVV10": [-6.1, -5.7, -5.3], "optB88-vdW": [-4.2, -4.0, -3.9], "RPBE": [-14.5, -12.6, -11.2], "range": [10.3, 8.6, 7.3], "range_without_RPBE": [1.9, 1.7, 1.4]}}}, "in_rev-vdW-DF2": {"apart": {"SiBrCl3*": "no bond to the slab", "Br*": "Br to 1 Si and 1 Ti", "SiCl3*": "Si to 1 Si and 1 Ti"}, "along_the_path": {"before": {"eV_against_the_top_on_the_structures_mesh": -0.39, "parting_Si2–Br5_Å": 2.21, "bonded": "no bond to the slab"}, "top": {"eV_against_the_top_on_the_structures_mesh": 0.0, "parting_Si2–Br5_Å": 2.44, "bonded": "Si to 1 Si; Br to 1 Ti"}, "after": {"eV_against_the_top_on_the_structures_mesh": -0.98, "parting_Si2–Br5_Å": 3.91, "bonded": "Si to 1 Si; Br to 1 Si and 1 Ti"}}, "at_the_top": {"bonds_to_the_slab_Å": {"Si2–Si(s)": [2.9], "Br5–Ti(s)": [2.75]}, "own_bonds_Å": {"Cl1–Si2": 2.08, "Si2–Cl3": 2.08, "Si2–Cl4": 2.08, "Si2–Br5": 2.44}, "bader_charge_e": -0.33, "bader_charges_e": {"Cl1": -0.72, "Si2": 2.32, "Cl3": -0.72, "Cl4": -0.71, "Br5": -0.5}, "work_function_eV": {"clean": 4.68, "with_it": 5.06}, "d_band_centre_of_the_bonded_atoms_when_clean_eV": 1.13, "largest_move_of_a_slab_atom_Å": 0.13, "wavenumbers_cm-1": "78i 16 24 40 54 68 105 115 137 151 190 249 430 499 536", "structure_Å": "Cl1 0.00 0.00 2.89; Si2 0.96 -1.84 2.87; Cl3 3.03 -1.72 2.79; Cl4 0.64 -2.52 4.80; Br5 -0.21 -3.74 1.87; Si(s) 1.04 -1.44 0.00; Ti(s) -0.20 -3.64 -0.88"}}, "notes": ["SiBrCl3* is taken as it lands from the gas, with no full bond from its Si to the slab. A form with one may be much lower, and may be the one in which it lands on another face.", "In RPBE the reactant lies above the free molecule at this structure, so that method's rates here mean little."], "run_times": ["a search for a fragment's poses with the learned potential PET-MAD (77 atoms): 352 s on 16 vCPUs (AMD EPYC).", "a search for a step's saddles with the learned potential PET-MAD (77 atoms): 1,244 s on 16 vCPUs (AMD EPYC).", "rev-vdW-DF2 search for a saddle and its ends in our DFT code, with the learned potential PET-MAD choosing the steps, 2 runs (77 atoms): 379 to 685 s each on 16 vCPUs (AMD EPYC).", "rev-vdW-DF2 relaxation of a slab in our DFT code (72 atoms): 25 s on 16 vCPUs (AMD EPYC).", "rev-vdW-DF2 single point on a slab in our DFT code, with a search for lower electronic states, 3 runs (72 to 77 atoms): 14 to 272 s each on 16 vCPUs (AMD EPYC).", "r²SCAN+rVV10 single point on a slab in our DFT code, with a search for lower electronic states, 2 runs (72 to 77 atoms): 85 to 132 s each on 16 vCPUs (AMD EPYC).", "optB88-vdW single point on a slab in our DFT code, with a search for lower electronic states, 2 runs (72 to 77 atoms): 27 to 46 s each on 16 vCPUs (AMD EPYC).", "RPBE single point on a slab in our DFT code, with a search for lower electronic states, 2 runs (72 to 77 atoms): 19 to 43 s each on 16 vCPUs (AMD EPYC).", "searches for saddles and their ends with a learned potential, and not DFT (77 atoms): 23 s on one shared H100.", "rev-vdW-DF2 force constants of an adsorbate by finite differences in our DFT code (77 atoms): 308 s on 16 vCPUs (AMD EPYC)."]}